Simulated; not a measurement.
{"series": "Permittivity and gap: rutile TiO₂ with n times 1 Ce for Ti, with its cations in a quasi-random order, stress-free", "what_changes": "the share", "about": "These values are gathered from the members' own records, and the series may have further members that aren't given here. A pair of members is compared in the methods that have both. The methods disagree on it if two put it in opposite orders, each by more than any stated margin, and it's otherwise too close to tell if one is within that margin. Signs are counted likewise. A percentage is null where the mean size is within the margin. Agreement between methods doesn't show that they're right.", "quantities": [{"quantity": "1000 over the mean static permittivity"}, {"quantity": "the permittivity between fields of ±1 MV/cm along the most polarisable axis", "methods_and_checks": [{"for": ["n = 0"], "about": "DFT in VASP at 0 K, in small ordered cells, from structures that the learned potential PET-MAD proposed. Each functional has its own relaxations. Of the checks against measurements that bear on such cells, r²SCAN+rVV10 passed none and missed 1, as the members' records say."}, {"for": ["n = 1 in 16 formula units, Ti₁₅CeO₃₂", "n = 1 in 8 formula units, Ti₇CeO₁₆", "n = 2 in 8 formula units, Ti₆Ce₂O₁₆", "n = 3 in 8 formula units, Ti₅Ce₃O₁₆", "n = 4 in 8 formula units, Ti₄Ce₄O₁₆"], "about": "DFT in VASP at 0 K, in small ordered cells, from structures that the learned potential PET-MAD proposed. Each functional has its own relaxations. Of the checks against measurements that bear on such cells, r²SCAN+rVV10 passed none and missed 1, as the members' records say. A doped cell is one arrangement in one shape of cell, either of which can decide the sign of a change."}], "members": [{"member": "n = 0", "note": "Its own record lists a doubt.", "PBEsol": 415.0}, {"member": "n = 1 in 16 formula units, Ti₁₅CeO₃₂", "note": "The field switches it in r²SCAN+rVV10. Its own record lists a doubt.", "PBEsol": 363.0}, {"member": "n = 1 in 8 formula units, Ti₇CeO₁₆", "note": "Its own record lists a doubt.", "PBEsol": 145.0}, {"member": "n = 2 in 8 formula units, Ti₆Ce₂O₁₆", "note": "As the cell repeats, its added Ce atoms form endless rows of sites under 4.7 Å apart. Its own record lists a doubt.", "PBEsol": 71.4}, {"member": "n = 3 in 8 formula units, Ti₅Ce₃O₁₆", "note": "As the cell repeats, its added Ce atoms form endless rows of sites under 4.7 Å apart. Its own record lists a doubt.", "PBEsol": 58.4}, {"member": "n = 4 in 8 formula units, Ti₄Ce₄O₁₆", "note": "As the cell repeats, its added Ce atoms form an endless network of sites under 4.7 Å apart. Its own record lists a doubt.", "PBEsol": 40.5}], "agreement": {"margin": 8.2, "all methods": {"on_each_member's_sign": {"agree": 6, "disagree": 0}, "on_each_pair's_order": {"agree": 14, "disagree": 0, "too_close_to_tell": 1}}}}, {"quantity": "the gap, in eV", "methods_and_checks": [{"for": ["n = 0"], "about": "DFT in VASP at 0 K, in small ordered cells, from structures that the learned potential PET-MAD proposed. Each functional has its own relaxations, but for the hybrids and any G₀W₀, which are on the r²SCAN+rVV10 structures. Of the checks against measurements that bear on such cells, HSE06 passed 1 and missed none, as the members' records say."}, {"for": ["n = 1 in 16 formula units, Ti₁₅CeO₃₂", "n = 1 in 8 formula units, Ti₇CeO₁₆", "n = 2 in 8 formula units, Ti₆Ce₂O₁₆", "n = 3 in 8 formula units, Ti₅Ce₃O₁₆", "n = 4 in 8 formula units, Ti₄Ce₄O₁₆"], "about": "DFT in VASP at 0 K, in small ordered cells, from structures that the learned potential PET-MAD proposed. Each functional has its own relaxations, but for the hybrids and any G₀W₀, which are on the r²SCAN+rVV10 structures. Of the checks against measurements that bear on such cells, HSE06 passed 1 and missed none, as the members' records say. A doped cell is one arrangement in one shape of cell, either of which can decide the sign of a change."}], "members": [{"member": "n = 0", "note": "Its own record lists a doubt.", "PBEsol": 1.87, "HSE06": 3.4, "dielectric-dependent hybrid": 3.0, "G₀W₀": 3.56}, {"member": "n = 1 in 16 formula units, Ti₁₅CeO₃₂", "note": "Its own record lists a doubt.", "PBEsol": 1.88, "HSE06": 3.5, "dielectric-dependent hybrid": 3.11}, {"member": "n = 1 in 8 formula units, Ti₇CeO₁₆", "note": "Its own record lists a doubt.", "PBEsol": 1.81, "HSE06": 3.57, "dielectric-dependent hybrid": 3.2}, {"member": "n = 2 in 8 formula units, Ti₆Ce₂O₁₆", "note": "As the cell repeats, its added Ce atoms form endless rows of sites under 4.7 Å apart. Its own record lists a doubt.", "PBEsol": 1.66, "HSE06": 3.37, "dielectric-dependent hybrid": 2.94}, {"member": "n = 3 in 8 formula units, Ti₅Ce₃O₁₆", "note": "As the cell repeats, its added Ce atoms form endless rows of sites under 4.7 Å apart. Its own record lists a doubt.", "PBEsol": 1.83, "HSE06": 3.54, "dielectric-dependent hybrid": 3.24}, {"member": "n = 4 in 8 formula units, Ti₄Ce₄O₁₆", "note": "As the cell repeats, its added Ce atoms form an endless network of sites under 4.7 Å apart. Its own record lists a doubt.", "PBEsol": 1.63, "HSE06": 3.28, "dielectric-dependent hybrid": 2.95}], "agreement": {"margin": 0.02, "all methods": {"on_each_member's_sign": {"agree": 6, "disagree": 0}, "on_each_pair's_order": {"agree": 8, "disagree": 6, "too_close_to_tell": 1}}}}]}